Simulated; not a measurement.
{"material": "WGe₂ on AlGaN₂(10-10)", "family": "contacts to nitride semiconductors", "design": {"semiconductor": "AlGaN2", "face": "(10-10)", "contact": "WGe2"}, "name": "WGe₂ on AlGaN₂(10-10)", "semiconductor": "AlGaN2", "semiconductor_face": "(10-10)", "contact": "WGe2", "contact_structure": "MoSi₂ type", "contact_space_group": "I4/mmm", "spin": "none, so any magnetic order is left out", "terminating_element": null, "segregated_element": null, "method": "Periodic cells of alternating semiconductor and contact, each with two interfaces and its own orientation of the contact, which takes the strain. The learned potential PET-MAD chose each cell's endings and arrangement. Our DFT code then relaxed all but the semiconductor's middle in r²SCAN (PAW, 480 eV). A barrier joins r²SCAN's Fermi level to the bulk's HSE06 band edges through the electrostatic potential in that middle, with spin–orbit coupling in the valence edge. It is the named face's, and the interface energy is the mean of that face's and the opposite one's. The interface energy is against the bulk semiconductor and the strained contact, whose strain energy is the learned potential's, at the chemical potentials given, which are in the middle of any range that is left free, and against the pure element for any added atoms. That with no reservoir has each cell at the potentials that favour it least, of those that the two crystals allow with the difference between the two mixed elements held as given. A relaxation has settled once its forces are under 0.12 eV/Å and the next step promises under 0.03 eV, or once they are under 0.35 eV/Å and two steps have gained under 0.03 eV.", "check_against_measurements": {"summary": "This method failed its comparison with measurements on such contacts. Against published electron barriers of 13 contacts on GaN and AlN, it was 1.16 eV off (root mean square), though studies of n-type and p-type layers differ by more than that among themselves. Within one study, the difference between two contacts was 1.00 eV off, which is worse than the 0.42 eV of predicting none. AlGaN₂, BN, most compounds and interface energies are unchecked. That comparison came before the search was made to favour stoichiometric faces, and a rerun of most of its cases was still worse than predicting none. The calculated gaps of GaN and AlN are 3.15 and 5.61 eV, against a measured 3.43 (Liu et al., MRS Proceedings) and 6.02 (Physical Review B 82, 075208, 2010). So these values are this method's, and aren't known to be a real contact's.", "properties": {}}, "notes": ["this face is nonpolar, but the ordered crystal's two sides differ, so the barrier is one side's, and is rough, as the potential's slope in the semiconductor's middle is followed in a straight line to the face", "every interface is clean and at 0 K; the search lets the outer 3 to 4 Å of each crystal mix, which for a reactive metal can take up most or all of the contact, as that may be only 11 Å thick", "the search is short and can miss the lowest arrangement, and the barriers have no image lowering or band bending", "the k-mesh is shifted to leave out the zone's centre, so states at a band's very edge aren't sampled; a negative barrier means that the Fermi level lies in the band, and its size is rough", "VASP supplied the band edges' small steps from the k-mesh to the true extrema, and the spin–orbit shift", "the two mixed elements' chemical potentials differ as the energies of formation of AlN and GaN do, or as nearly as the contact allows", "in choosing the cells, any more or less N than a stoichiometric face has was priced at whichever end of the semiconductor's range of chemical potentials favours it least", "AlGaN₂ is an ordered crystal, which stands for the alloy with equal parts"], "electron_barrier_eV": 1.56, "hole_barrier_eV": 2.62, "hse06_band_gap_eV": 4.18, "interface_energy_J_per_m2": 2.11, "interface_energy_with_no_reservoir_J_per_m2": 2.11, "values_are": "means over the cells", "cells_without_a_result": 0, "barrier_standard_error_eV": 0.14, "barrier_standard_error_is": "from the 0.27 eV by which such a contact's cells usually scatter", "chemical_potentials_against_the_elements_eV": {"Al": -2.6, "Ga": -0.65, "N": -0.65, "W": 0.13, "Ge": 0.13}, "cells": [{"contact_face": "(001)", "contact_strains_percent": [2.3, -5.3], "area_angstrom2": 64.1, "formula": "Al36Ga40Ge42N76W24", "electron_barrier_eV": 1.55, "hole_barrier_eV": 2.64, "interface_energy_J_per_m2": 1.88, "rough_electron_barrier_at_the_opposite_face_eV": 1.78, "k_mesh": [4, 4, 1], "largest_force_eV_per_angstrom": 0.09, "relaxation_settled": true, "thickest_mixed_layer_angstrom": 0.0, "contact_atoms": 66, "contact_atoms_over_3.6_angstrom_from_the_semiconductors": 47, "structure_from_the_learned_potential": {"lattice_angstrom": [[6.291, 0.0, 0.0], [0.0, 10.195, 0.0], [-0.271, 2.603, 41.797]], "species": ["Ge", "Ge", "Ge", "Ge", "Ge", "Ge", "Ge", "Ge", "Ge", "Ge", "Ge", "Ge", "W", "W", "W", "W", "W", "W", "N", "N", "Ga", "Ga", "N", "N", "Ga", "Ga", "Al", "Al", "N", "N", "N", "N", "Al", "Al", "N", "N", "Ga", "Ga", "N", "N", "Ga", "Ga", "Al", "Al", "N", "N", "N", "Al", "Al", "N", "N", "N", "N", "N", "Ga", "Ga", "Ga", "Ga", "Al", "N", "Al", "N", "Al", "N", "Al", "N", "Ga", "N", "Ga", "N", "Ga", "N", "Ga", "N", "Al", "N", "Al", "N", "Al", "N", "Al", "N", "Ga", "N", "Ga", "N", "Ga", "N", "Ga", "N", "Al", "N", "Al", "N", "Al", "N", "Al", "N", "Ga", "N", "Ga", "N", "Ga", "N", "Ga", "N", "Al", "N", "Al", "N", "Al", "N", "Al", "N", "Ga", "N", "Ga", "N", "Ga", "N", "Ga", "N", "Al", "N", "Al", "N", "Al", "N", "Al", "N", "Ga", "N", "Ga", "N", "Ga", "N", "Ga", "N", "Al", "Al", "N", "N", "Al", "Al", "N", "N", "Ga", "N", "Ga", "Ga", "N", "N", "N", "Ga", "Al", "N", "N", "N", "Al", "Al", "Al", "N", "Ga", "Ga", "N", "N", "N", "N", "Ga", "Ga", "Ge", "Ge", "Ge", "Ge", "Ge", "Ge", "W", "W", "W", "W", "W", "W", "Ge", "Ge", "Ge", "Ge", "Ge", "Ge", "Ge", "Ge", "Ge", "Ge", "Ge", "Ge", "W", "W", "W", "W", "W", "W", "Ge", "Ge", "Ge", "Ge", "Ge", "Ge", "Ge", "Ge", "Ge", "Ge", "Ge", "Ge", "W", "W", "W", "W", "W", "W"], "cartesian_positions_angstrom": [[1.848, 8.726, -17.434], [4.997, 8.73, -17.427], [4.996, 1.983, -17.417], [1.851, 1.981, -17.411], [1.835, 5.354, -17.369], [4.981, 5.345, -17.368], [3.451, 0.252, -16.079], [0.308, 0.259, -16.075], [3.391, 7.058, -15.897], [0.244, 7.073, -15.885], [0.248, 3.639, -15.858], [3.393, 3.625, -15.848], [1.873, 8.862, -14.777], [5.022, 1.81, -14.739], [5.01, 8.984, -14.649], [1.806, 5.362, -14.624], [4.952, 5.38, -14.624], [1.878, 1.676, -14.595], [5.242, 0.177, -13.36], [2.101, 0.238, -13.352], [3.417, 3.196, -13.137], [0.226, 3.182, -13.134], [3.35, 5.451, -13.11], [0.204, 5.456, -13.11], [0.241, 7.496, -13.118], [3.333, 7.494, -13.118], [6.108, 10.14, -11.524], [2.965, 10.139, -11.524], [0.036, 8.254, -11.349], [3.178, 8.254, -11.348], [3.178, 3.253, -11.246], [0.029, 3.254, -11.243], [0.057, 5.125, -11.227], [3.202, 5.123, -11.225], [4.583, 0.549, -10.544], [1.439, 0.547, -10.544], [1.589, 2.497, -10.434], [4.733, 2.498, -10.425], [4.772, 5.704, -10.391], [1.626, 5.704, -10.39], [4.749, 7.651, -10.404], [1.602, 7.652, -10.397], [1.528, 10.205, -8.67], [4.673, 10.204, -8.67], [1.582, 3.191, -8.624], [4.727, 3.192, -8.62], [4.724, 8.316, -8.617], [1.596, 5.087, -8.582], [4.741, 5.088, -8.582], [1.579, 8.318, -8.613], [3.11, 0.576, -7.754], [6.255, 0.577, -7.754], [3.164, 5.676, -7.704], [0.019, 5.676, -7.704], [0.006, 2.537, -7.709], [3.15, 2.536, -7.708], [3.151, 7.646, -7.704], [0.005, 7.646, -7.703], [3.141, 0.012, -5.91], [3.146, 8.312, -5.904], [3.149, 5.102, -5.886], [3.146, 3.208, -5.905], [-0.005, 0.012, -5.91], [0.001, 8.312, -5.904], [0.004, 5.102, -5.886], [0.001, 3.208, -5.905], [1.573, 7.647, -4.994], [1.573, 5.681, -4.994], [1.573, 2.55, -4.994], [1.573, 0.584, -4.994], [4.718, 7.647, -4.994], [4.718, 5.681, -4.994], [4.718, 2.55, -4.994], [4.718, 0.584, -4.994], [4.718, 0.012, -3.178], [4.718, 8.314, -3.178], [4.718, 5.109, -3.178], [4.718, 3.217, -3.178], [1.573, 0.012, -3.178], [1.573, 8.314, -3.178], [1.573, 5.109, -3.178], [1.573, 3.217, -3.178], [3.145, 7.647, -2.27], [3.145, 5.681, -2.27], [3.145, 2.55, -2.27], [3.145, 0.584, -2.27], [0.0, 7.647, -2.27], [0.0, 5.681, -2.27], [0.0, 2.55, -2.27], [0.0, 0.584, -2.27], [0.0, 0.012, -0.454], [0.0, 8.314, -0.454], [0.0, 5.109, -0.454], [0.0, 3.217, -0.454], [3.145, 0.012, -0.454], [3.145, 8.314, -0.454], [3.145, 5.109, -0.454], [3.145, 3.217, -0.454], [4.718, 7.647, 0.454], [4.718, 5.681, 0.454], [4.718, 2.55, 0.454], [4.718, 0.584, 0.454], [1.573, 7.647, 0.454], [1.573, 5.681, 0.454], [1.573, 2.55, 0.454], [1.573, 0.584, 0.454], [1.573, 0.012, 2.27], [1.573, 8.314, 2.27], [1.573, 5.109, 2.27], [1.573, 3.217, 2.27], [4.718, 0.012, 2.27], [4.718, 8.314, 2.27], [4.718, 5.109, 2.27], [4.718, 3.217, 2.27], [0.0, 7.647, 3.178], [0.0, 5.681, 3.178], [0.0, 2.55, 3.178], [0.0, 0.584, 3.178], [3.145, 7.647, 3.178], [3.145, 5.681, 3.178], [3.145, 2.55, 3.178], [3.145, 0.584, 3.178], [3.145, 0.012, 4.994], [3.145, 8.314, 4.994], [3.145, 5.109, 4.994], [3.145, 3.217, 4.994], [0.0, 0.012, 4.994], [0.0, 8.314, 4.994], [0.0, 5.109, 4.994], [0.0, 3.217, 4.994], [1.572, 7.648, 5.881], [1.571, 5.683, 5.904], [1.569, 2.551, 5.898], [1.572, 0.588, 5.918], [4.719, 7.648, 5.881], [4.719, 5.683, 5.904], [4.722, 2.551, 5.897], [4.718, 0.588, 5.918], [1.571, 5.103, 7.701], [4.722, 5.103, 7.701], [4.723, 8.319, 7.7], [1.568, 8.319, 7.7], [4.722, 10.21, 7.728], [1.57, 10.211, 7.728], [1.561, 3.209, 7.738], [4.731, 3.209, 7.738], [3.146, 7.658, 8.566], [3.146, 5.694, 8.599], [6.291, 7.646, 8.576], [3.146, 2.53, 8.596], [6.291, 5.675, 8.626], [3.146, 0.576, 8.663], [6.291, 0.585, 8.673], [6.292, 2.54, 8.663], [3.147, 5.095, 10.374], [3.145, 8.316, 10.392], [6.291, 8.318, 10.395], [3.147, 3.227, 10.399], [6.292, 5.077, 10.417], [3.147, 10.212, 10.486], [0.002, 10.219, 10.489], [6.292, 3.203, 10.553], [4.718, 7.618, 11.251], [1.572, 7.617, 11.252], [1.582, 5.631, 11.294], [4.71, 5.633, 11.293], [4.719, 0.642, 11.382], [1.573, 0.642, 11.384], [1.642, 2.635, 11.421], [4.652, 2.635, 11.421], [4.691, 4.98, 13.185], [1.598, 4.976, 13.187], [4.719, 0.841, 13.344], [1.576, 0.843, 13.346], [4.727, 8.016, 13.564], [1.576, 8.017, 13.565], [3.146, 2.92, 14.182], [0.003, 2.809, 14.845], [0.002, 6.28, 14.886], [3.147, 6.311, 14.932], [0.003, 9.651, 14.939], [3.148, 9.643, 14.964], [4.681, 4.484, 15.991], [1.615, 4.482, 15.991], [4.685, 1.223, 16.097], [1.613, 1.226, 16.096], [4.729, 7.953, 16.234], [1.566, 7.953, 16.234], [3.148, 9.668, 17.619], [3.149, 6.228, 17.592], [3.149, 2.874, 17.625], [0.004, 9.696, 17.599], [0.004, 6.206, 17.57], [0.003, 2.875, 17.538], [1.574, 1.172, 18.94], [1.571, 7.953, 18.967], [1.573, 4.554, 18.93], [4.719, 1.172, 18.939], [4.722, 7.953, 18.967], [4.72, 4.555, 18.932], [3.148, 9.652, 20.285], [3.147, 6.261, 20.279], [3.148, 2.862, 20.271], [0.002, 9.653, 20.28], [0.002, 6.26, 20.274], [0.003, 2.862, 20.256], [1.574, 1.156, 21.696], [1.575, 7.954, 21.724], [1.574, 4.565, 21.698], [4.724, 1.157, 21.7], [4.721, 7.954, 21.724], [4.724, 4.565, 21.695], [0.004, 2.864, 23.02], [-0.004, 9.645, 23.05], [-0.001, 6.264, 23.054], [3.15, 2.865, 23.02], [3.145, 9.646, 23.05], [3.142, 6.264, 23.055]]}, "structure_relaxed_in_r2scan": {"lattice_angstrom": [[6.291, 0.0, 0.0], [0.0, 10.195, 0.0], [-0.24, 2.579, 41.886]], "species": ["Ge", "Ge", "Ge", "Ge", "Ge", "Ge", "Ge", "Ge", "Ge", "Ge", "Ge", "Ge", "W", "W", "W", "W", "W", "W", "N", "N", "Ga", "Ga", "N", "N", "Ga", "Ga", "Al", "Al", "N", "N", "N", "N", "Al", "Al", "N", "N", "Ga", "Ga", "N", "N", "Ga", "Ga", "Al", "Al", "N", "N", "N", "Al", "Al", "N", "N", "N", "N", "N", "Ga", "Ga", "Ga", "Ga", "Al", "N", "Al", "N", "Al", "N", "Al", "N", "Ga", "N", "Ga", "N", "Ga", "N", "Ga", "N", "Al", "N", "Al", "N", "Al", "N", "Al", "N", "Ga", "N", "Ga", "N", "Ga", "N", "Ga", "N", "Al", "N", "Al", "N", "Al", "N", "Al", "N", "Ga", "N", "Ga", "N", "Ga", "N", "Ga", "N", "Al", "N", "Al", "N", "Al", "N", "Al", "N", "Ga", "N", "Ga", "N", "Ga", "N", "Ga", "N", "Al", "N", "Al", "N", "Al", "N", "Al", "N", "Ga", "N", "Ga", "N", "Ga", "N", "Ga", "N", "Al", "Al", "N", "N", "Al", "Al", "N", "N", "Ga", "N", "Ga", "Ga", "N", "N", "N", "Ga", "Al", "N", "N", "N", "Al", "Al", "Al", "N", "Ga", "Ga", "N", "N", "N", "N", "Ga", "Ga", "Ge", "Ge", "Ge", "Ge", "Ge", "Ge", "W", "W", "W", "W", "W", "W", "Ge", "Ge", "Ge", "Ge", "Ge", "Ge", "Ge", "Ge", "Ge", "Ge", "Ge", "Ge", "W", "W", "W", "W", "W", "W", "Ge", "Ge", "Ge", "Ge", "Ge", "Ge", "Ge", "Ge", "Ge", "Ge", "Ge", "Ge", "W", "W", "W", "W", "W", "W"], "cartesian_positions_angstrom": [[1.811, 8.753, -17.463], [4.965, 8.757, -17.46], [4.958, 1.989, -17.448], [1.818, 1.991, -17.443], [1.808, 5.392, -17.435], [4.952, 5.352, -17.432], [3.414, 0.265, -16.063], [0.272, 0.283, -16.057], [3.371, 7.058, -15.963], [0.203, 7.074, -15.947], [0.223, 3.691, -15.929], [3.35, 3.679, -15.914], [1.836, 8.798, -14.821], [4.979, 1.908, -14.79], [4.989, 9.069, -14.598], [1.789, 5.394, -14.636], [4.932, 5.414, -14.628], [1.856, 1.608, -14.528], [5.261, 0.149, -13.273], [2.109, 0.288, -13.253], [3.394, 3.187, -13.149], [0.191, 3.166, -13.153], [3.319, 5.467, -13.132], [0.189, 5.474, -13.134], [0.214, 7.531, -13.13], [3.313, 7.531, -13.134], [6.137, 10.157, -11.506], [2.994, 10.15, -11.507], [0.036, 8.264, -11.334], [3.178, 8.259, -11.338], [3.173, 3.264, -11.25], [0.029, 3.259, -11.254], [0.054, 5.132, -11.25], [3.194, 5.134, -11.244], [4.6, 0.563, -10.514], [1.457, 0.56, -10.509], [1.591, 2.507, -10.442], [4.734, 2.51, -10.438], [4.768, 5.71, -10.398], [1.62, 5.711, -10.394], [4.75, 7.661, -10.412], [1.602, 7.662, -10.406], [1.534, 10.209, -8.665], [4.679, 10.209, -8.668], [1.583, 3.199, -8.62], [4.729, 3.2, -8.619], [4.725, 8.318, -8.609], [1.593, 5.093, -8.595], [4.74, 5.094, -8.597], [1.581, 8.319, -8.604], [3.116, 0.582, -7.739], [6.26, 0.582, -7.74], [3.164, 5.681, -7.704], [0.018, 5.682, -7.703], [0.006, 2.54, -7.715], [3.151, 2.54, -7.715], [3.153, 7.648, -7.708], [0.006, 7.649, -7.708], [3.141, 0.011, -5.913], [3.147, 8.311, -5.897], [3.148, 5.104, -5.894], [3.147, 3.21, -5.9], [-0.005, 0.011, -5.913], [0.001, 8.311, -5.897], [0.003, 5.104, -5.893], [0.001, 3.21, -5.9], [1.573, 7.647, -4.994], [1.573, 5.681, -4.994], [1.573, 2.55, -4.994], [1.573, 0.584, -4.994], [4.718, 7.647, -4.994], [4.718, 5.681, -4.994], [4.718, 2.55, -4.994], [4.718, 0.584, -4.994], [4.718, 0.012, -3.178], [4.718, 8.314, -3.178], [4.718, 5.109, -3.178], [4.718, 3.217, -3.178], [1.573, 0.012, -3.178], [1.573, 8.314, -3.178], [1.573, 5.109, -3.178], [1.573, 3.217, -3.178], [3.145, 7.647, -2.27], [3.145, 5.681, -2.27], [3.145, 2.55, -2.27], [3.145, 0.584, -2.27], [0.0, 7.647, -2.27], [0.0, 5.681, -2.27], [0.0, 2.55, -2.27], [0.0, 0.584, -2.27], [0.0, 0.012, -0.454], [0.0, 8.314, -0.454], [0.0, 5.109, -0.454], [0.0, 3.217, -0.454], [3.145, 0.012, -0.454], [3.145, 8.314, -0.454], [3.145, 5.109, -0.454], [3.145, 3.217, -0.454], [4.718, 7.647, 0.454], [4.718, 5.681, 0.454], [4.718, 2.55, 0.454], [4.718, 0.584, 0.454], [1.573, 7.647, 0.454], [1.573, 5.681, 0.454], [1.573, 2.55, 0.454], [1.573, 0.584, 0.454], [1.573, 0.012, 2.27], [1.573, 8.314, 2.27], [1.573, 5.109, 2.27], [1.573, 3.217, 2.27], [4.718, 0.012, 2.27], [4.718, 8.314, 2.27], [4.718, 5.109, 2.27], [4.718, 3.217, 2.27], [0.0, 7.647, 3.178], [0.0, 5.681, 3.178], [0.0, 2.55, 3.178], [0.0, 0.584, 3.178], [3.145, 7.647, 3.178], [3.145, 5.681, 3.178], [3.145, 2.55, 3.178], [3.145, 0.584, 3.178], [3.145, 0.012, 4.994], [3.145, 8.314, 4.994], [3.145, 5.109, 4.994], [3.145, 3.217, 4.994], [0.0, 0.012, 4.994], [0.0, 8.314, 4.994], [0.0, 5.109, 4.994], [0.0, 3.217, 4.994], [1.572, 7.649, 5.888], [1.571, 5.686, 5.897], [1.566, 2.551, 5.905], [1.572, 0.59, 5.91], [4.719, 7.649, 5.888], [4.72, 5.686, 5.897], [4.724, 2.551, 5.905], [4.719, 0.59, 5.91], [1.569, 5.105, 7.705], [4.722, 5.105, 7.705], [4.724, 8.319, 7.695], [1.567, 8.319, 7.695], [4.722, 10.212, 7.731], [1.568, 10.212, 7.73], [1.555, 3.21, 7.731], [4.735, 3.211, 7.731], [3.145, 7.664, 8.579], [3.145, 5.703, 8.587], [6.291, 7.65, 8.592], [3.145, 2.533, 8.595], [6.291, 5.68, 8.621], [3.146, 0.58, 8.649], [6.291, 0.592, 8.662], [6.29, 2.546, 8.691], [3.145, 5.108, 10.375], [3.145, 8.321, 10.389], [6.291, 8.324, 10.391], [3.145, 3.243, 10.363], [6.29, 5.089, 10.43], [3.146, 10.214, 10.487], [0.001, 10.221, 10.494], [6.289, 3.211, 10.564], [4.718, 7.637, 11.281], [1.573, 7.636, 11.281], [1.585, 5.654, 11.285], [4.705, 5.656, 11.284], [4.719, 0.648, 11.36], [1.573, 0.649, 11.361], [1.668, 2.652, 11.441], [4.62, 2.653, 11.446], [4.68, 4.986, 13.174], [1.612, 4.985, 13.177], [4.708, 0.834, 13.326], [1.585, 0.844, 13.328], [4.75, 8.026, 13.59], [1.545, 8.02, 13.59], [3.15, 2.931, 14.05], [0.005, 2.806, 14.833], [0.0, 6.222, 14.864], [3.146, 6.285, 14.957], [0.004, 9.678, 14.915], [3.147, 9.67, 14.972], [4.69, 4.466, 16.029], [1.604, 4.471, 16.033], [4.699, 1.226, 16.134], [1.599, 1.228, 16.137], [4.737, 7.94, 16.233], [1.557, 7.938, 16.233], [3.147, 9.664, 17.66], [3.148, 6.215, 17.637], [3.148, 2.871, 17.661], [0.004, 9.69, 17.633], [0.001, 6.201, 17.611], [0.002, 2.868, 17.61], [1.579, 1.168, 18.967], [1.562, 7.945, 18.98], [1.575, 4.547, 18.962], [4.719, 1.169, 18.965], [4.732, 7.949, 18.98], [4.72, 4.546, 18.964], [3.148, 9.638, 20.309], [3.146, 6.261, 20.307], [3.148, 2.856, 20.306], [0.001, 9.648, 20.307], [0.002, 6.253, 20.304], [0.003, 2.856, 20.304], [1.573, 1.154, 21.768], [1.571, 7.95, 21.777], [1.572, 4.548, 21.771], [4.722, 1.165, 21.768], [4.721, 7.946, 21.777], [4.724, 4.557, 21.77], [0.007, 2.853, 23.092], [-0.009, 9.639, 23.103], [0.007, 6.252, 23.121], [3.15, 2.865, 23.089], [3.152, 9.65, 23.104], [3.138, 6.257, 23.11]]}}, {"contact_face": "(103)", "contact_strains_percent": [2.3, -2.4], "area_angstrom2": 64.1, "formula": "Al36Ga36Ge40N72W19", "electron_barrier_eV": 1.59, "hole_barrier_eV": 2.6, "interface_energy_J_per_m2": 2.29, "rough_electron_barrier_at_the_opposite_face_eV": 1.15, "k_mesh": [4, 4, 1], "largest_force_eV_per_angstrom": 0.112, "relaxation_settled": true, "thickest_mixed_layer_angstrom": 0.0, "contact_atoms": 59, "contact_atoms_over_3.6_angstrom_from_the_semiconductors": 45, "structure_from_the_learned_potential": {"lattice_angstrom": [[6.291, 5.098, 0.0], [-6.291, 5.098, 0.0], [2.363, 2.363, 39.437]], "species": ["Ge", "W", "Ge", "W", "Ge", "Ge", "W", "Ge", "Ge", "Ge", "W", "Ge", "Ge", "W", "Ge", "Ge", "N", "N", "N", "N", "Al", "Al", "Al", "Al", "Ga", "Ga", "N", "Ga", "N", "Ga", "N", "N", "N", "N", "N", "N", "Al", "Al", "Al", "Al", "N", "N", "N", "Ga", "Ga", "Ga", "N", "Ga", "Al", "N", "Al", "N", "Al", "N", "Al", "N", "Ga", "N", "Ga", "N", "Ga", "N", "Ga", "N", "Al", "N", "Al", "N", "Al", "N", "Al", "N", "Ga", "N", "Ga", "N", "Ga", "N", "Ga", "N", "Al", "N", "Al", "N", "Al", "N", "Al", "N", "Ga", "N", "Ga", "N", "Ga", "N", "Ga", "N", "Al", "N", "Al", "N", "Al", "N", "Al", "N", "Ga", "N", "Ga", "N", "Ga", "N", "Ga", "N", "Al", "N", "Al", "N", "Al", "N", "Al", "N", "Ga", "N", "Ga", "N", "Ga", "N", "Ga", "N", "Al", "Al", "N", "Al", "Al", "N", "N", "N", "Ga", "Ga", "N", "N", "Ga", "N", "Ga", "N", "N", "N", "Al", "Al", "Al", "N", "N", "Al", "Ga", "Ga", "Ga", "N", "N", "N", "Ga", "N", "Ge", "Ge", "W", "Ge", "W", "Ge", "Ge", "Ge", "W", "W", "Ge", "Ge", "Ge", "Ge", "Ge", "W", "Ge", "Ge", "Ge", "W", "W", "W", "Ge", "Ge", "Ge", "Ge", "Ge", "Ge", "W", "W", "W", "Ge", "Ge", "Ge", "Ge", "Ge", "Ge", "W", "W", "W", "Ge", "Ge", "Ge"], "cartesian_positions_angstrom": [[0.524, 7.554, -15.653], [2.541, 5.82, -15.573], [4.605, 4.099, -15.56], [-3.743, 4.068, -15.586], [0.483, 0.59, -15.51], [-1.666, 5.702, -15.445], [2.57, 2.306, -15.504], [-1.64, 2.459, -15.367], [0.664, 3.988, -15.148], [0.178, 6.105, -13.644], [0.02, 8.966, -13.533], [-4.106, 5.742, -13.421], [4.243, 5.753, -13.375], [0.056, 2.156, -13.365], [-2.47, 8.074, -13.277], [2.428, 7.947, -13.313], [0.001, 3.156, -11.588], [3.182, 3.208, -11.408], [-3.202, 3.211, -11.453], [-0.014, 8.43, -11.376], [0.014, 5.06, -11.333], [-3.171, 5.093, -11.232], [-0.003, 0.09, -11.204], [3.182, 5.083, -11.202], [-1.616, 2.541, -10.536], [1.601, 2.533, -10.51], [-1.548, 5.665, -10.463], [-1.522, 7.656, -10.464], [1.564, 5.672, -10.453], [1.516, 7.666, -10.478], [4.716, 5.714, -10.323], [-4.712, 5.705, -10.33], [-1.574, 3.216, -8.711], [1.568, 3.218, -8.699], [-1.573, 8.297, -8.642], [1.571, 8.295, -8.649], [-1.566, 5.103, -8.606], [1.569, 5.106, -8.6], [4.723, 5.095, -8.541], [-4.719, 5.093, -8.546], [-0.001, 5.678, -7.721], [-3.132, 5.677, -7.709], [3.134, 5.677, -7.706], [-0.004, 2.549, -7.748], [3.154, 7.642, -7.735], [-3.155, 7.641, -7.73], [0.002, 0.584, -7.682], [0.0, 7.64, -7.71], [0.0, 5.103, -5.889], [-0.001, 3.21, -5.933], [-3.14, 5.104, -5.884], [-3.142, 3.21, -5.925], [3.142, 5.105, -5.882], [3.142, 3.21, -5.922], [0.001, 0.009, -5.87], [0.0, 8.31, -5.91], [-1.573, 2.55, -4.994], [4.718, 5.681, -4.994], [1.573, 7.647, -4.994], [1.573, 5.681, -4.994], [1.573, 2.55, -4.994], [-4.718, 5.681, -4.994], [-1.573, 7.647, -4.994], [-1.573, 5.681, -4.994], [1.573, 5.109, -3.178], [1.573, 3.217, -3.178], [-1.573, 5.109, -3.178], [-1.573, 3.217, -3.178], [4.718, 5.109, -3.178], [-1.573, 8.314, -3.178], [-4.718, 5.109, -3.178], [1.573, 8.314, -3.178], [0.0, 2.55, -2.27], [0.0, 0.584, -2.27], [-3.145, 2.55, -2.27], [3.145, 5.681, -2.27], [3.145, 2.55, -2.27], [-3.145, 5.681, -2.27], [0.0, 7.647, -2.27], [0.0, 5.681, -2.27], [3.145, 5.109, -0.454], [3.145, 3.217, -0.454], [0.0, 5.109, -0.454], [0.0, 3.217, -0.454], [0.0, 0.012, -0.454], [0.0, 8.314, -0.454], [-3.145, 5.109, -0.454], [-3.145, 3.217, -0.454], [1.573, 2.55, 0.454], [-4.718, 5.681, 0.454], [-1.573, 2.55, 0.454], [4.718, 5.681, 0.454], [-1.573, 7.647, 0.454], [-1.573, 5.681, 0.454], [1.573, 7.647, 0.454], [1.573, 5.681, 0.454], [4.718, 5.109, 2.27], [-1.573, 8.314, 2.27], [1.573, 5.109, 2.27], [1.573, 3.217, 2.27], [-4.718, 5.109, 2.27], [1.573, 8.314, 2.27], [-1.573, 5.109, 2.27], [-1.573, 3.217, 2.27], [3.145, 2.55, 3.178], [-3.145, 5.681, 3.178], [0.0, 2.55, 3.178], [0.0, 0.584, 3.178], [0.0, 7.647, 3.178], [0.0, 5.681, 3.178], [-3.145, 2.55, 3.178], [3.145, 5.681, 3.178], [0.0, 0.012, 4.994], [0.0, 8.314, 4.994], [3.145, 5.109, 4.994], [3.145, 3.217, 4.994], [-3.145, 5.109, 4.994], [-3.145, 3.217, 4.994], [0.0, 5.109, 4.994], [0.0, 3.217, 4.994], [-1.573, 7.646, 5.879], [-1.576, 5.683, 5.91], [1.57, 2.55, 5.889], [-4.717, 5.684, 5.915], [1.578, 7.648, 5.89], [1.573, 5.684, 5.913], [-1.574, 2.552, 5.894], [4.716, 5.688, 5.908], [4.714, 5.114, 7.715], [-1.579, 5.104, 7.717], [-1.573, 8.315, 7.694], [1.577, 5.109, 7.723], [-4.713, 5.108, 7.726], [1.587, 8.313, 7.715], [1.567, 3.215, 7.715], [-1.575, 3.216, 7.724], [0.002, 7.635, 8.565], [-3.141, 7.626, 8.572], [-0.004, 0.597, 8.633], [-0.008, 5.672, 8.633], [-0.004, 2.554, 8.611], [3.147, 5.7, 8.656], [3.151, 7.661, 8.63], [-3.142, 5.661, 8.672], [3.148, 3.22, 10.352], [0.037, 8.319, 10.355], [-0.001, 10.191, 10.424], [-0.055, 5.121, 10.442], [3.158, 5.082, 10.457], [-0.043, 3.215, 10.466], [-3.111, 3.216, 10.499], [-3.113, 5.136, 10.523], [-1.558, 7.779, 11.296], [1.584, 2.618, 11.284], [1.574, 7.629, 11.297], [1.562, 5.636, 11.321], [-4.734, 5.734, 11.333], [-1.56, 5.81, 11.405], [-1.57, 2.448, 11.39], [4.727, 5.579, 11.438], [1.039, 5.277, 13.202], [-5.179, 5.592, 13.235], [4.948, 4.544, 13.407], [2.69, 2.991, 13.459], [-1.382, 6.332, 13.514], [0.75, 8.042, 13.529], [-1.469, 3.496, 13.635], [4.085, 6.421, 14.877], [-4.003, 6.441, 15.503], [2.305, 4.666, 15.493], [0.221, 2.985, 15.474], [-1.886, 8.082, 15.502], [-2.02, 4.858, 15.586], [0.264, 6.404, 15.579], [0.159, 9.843, 15.603], [2.311, 8.16, 15.655], [1.903, 3.037, 17.567], [1.927, 6.426, 17.6], [-4.38, 4.708, 17.631], [-0.183, 8.108, 17.662], [-0.145, 1.326, 17.648], [-0.172, 4.719, 17.633], [-2.207, 2.959, 17.572], [-2.262, 6.441, 17.694], [4.061, 4.778, 17.559], [-0.61, 3.031, 19.705], [-0.565, 6.41, 19.723], [5.681, 4.716, 19.699], [3.619, 3.035, 19.72], [3.622, 6.405, 19.735], [-2.666, 4.716, 19.728], [1.56, 8.114, 19.757], [-4.779, 6.429, 19.741], [1.56, 4.714, 19.748], [-3.102, 2.974, 21.85], [-3.063, 6.442, 21.739], [3.177, 4.759, 21.874], [1.13, 3.021, 21.813], [1.124, 6.42, 21.843], [-5.174, 4.715, 21.808], [-0.936, 8.143, 21.856], [-0.97, 1.329, 21.859], [-0.921, 4.699, 21.861]]}, "structure_relaxed_in_r2scan": {"lattice_angstrom": [[6.291, 5.098, 0.0], [-6.291, 5.098, 0.0], [2.53, 2.332, 39.463]], "species": ["Ge", "W", "Ge", "W", "Ge", "Ge", "W", "Ge", "Ge", "Ge", "W", "Ge", "Ge", "W", "Ge", "Ge", "N", "N", "N", "N", "Al", "Al", "Al", "Al", "Ga", "Ga", "N", "Ga", "N", "Ga", "N", "N", "N", "N", "N", "N", "Al", "Al", "Al", "Al", "N", "N", "N", "Ga", "Ga", "Ga", "N", "Ga", "Al", "N", "Al", "N", "Al", "N", "Al", "N", "Ga", "N", "Ga", "N", "Ga", "N", "Ga", "N", "Al", "N", "Al", "N", "Al", "N", "Al", "N", "Ga", "N", "Ga", "N", "Ga", "N", "Ga", "N", "Al", "N", "Al", "N", "Al", "N", "Al", "N", "Ga", "N", "Ga", "N", "Ga", "N", "Ga", "N", "Al", "N", "Al", "N", "Al", "N", "Al", "N", "Ga", "N", "Ga", "N", "Ga", "N", "Ga", "N", "Al", "N", "Al", "N", "Al", "N", "Al", "N", "Ga", "N", "Ga", "N", "Ga", "N", "Ga", "N", "Al", "Al", "N", "Al", "Al", "N", "N", "N", "Ga", "Ga", "N", "N", "Ga", "N", "Ga", "N", "N", "N", "Al", "Al", "Al", "N", "N", "Al", "Ga", "Ga", "Ga", "N", "N", "N", "Ga", "N", "Ge", "Ge", "W", "Ge", "W", "Ge", "Ge", "Ge", "W", "W", "Ge", "Ge", "Ge", "Ge", "Ge", "W", "Ge", "Ge", "Ge", "W", "W", "W", "Ge", "Ge", "Ge", "Ge", "Ge", "Ge", "W", "W", "W", "Ge", "Ge", "Ge", "Ge", "Ge", "Ge", "W", "W", "W", "Ge", "Ge", "Ge"], "cartesian_positions_angstrom": [[0.472, 7.566, -15.653], [2.486, 5.832, -15.59], [4.547, 4.087, -15.582], [-3.824, 4.111, -15.571], [0.388, 0.629, -15.547], [-1.718, 5.708, -15.449], [2.512, 2.332, -15.486], [-1.738, 2.457, -15.353], [0.538, 3.969, -15.218], [0.267, 6.118, -13.675], [-0.02, 9.003, -13.522], [-4.12, 5.749, -13.464], [4.143, 5.764, -13.389], [0.009, 2.113, -13.389], [-2.501, 8.086, -13.299], [2.434, 7.986, -13.325], [0.005, 3.138, -11.588], [3.18, 3.226, -11.386], [-3.208, 3.248, -11.426], [-0.022, 8.446, -11.322], [0.018, 5.071, -11.398], [-3.182, 5.133, -11.27], [0.004, 0.095, -11.179], [3.204, 5.116, -11.227], [-1.618, 2.559, -10.55], [1.598, 2.556, -10.517], [-1.543, 5.676, -10.474], [-1.534, 7.666, -10.47], [1.563, 5.683, -10.452], [1.518, 7.677, -10.485], [4.723, 5.735, -10.293], [-4.703, 5.731, -10.313], [-1.57, 3.226, -8.698], [1.564, 3.227, -8.68], [-1.576, 8.301, -8.623], [1.571, 8.302, -8.633], [-1.565, 5.114, -8.634], [1.568, 5.118, -8.621], [4.724, 5.102, -8.544], [-4.716, 5.102, -8.557], [-0.001, 5.684, -7.719], [-3.128, 5.683, -7.703], [3.133, 5.685, -7.696], [-0.006, 2.554, -7.753], [3.157, 7.648, -7.743], [-3.159, 7.646, -7.735], [0.006, 0.59, -7.67], [-0.0, 7.644, -7.716], [-0.001, 5.106, -5.903], [-0.002, 3.212, -5.922], [-3.139, 5.106, -5.895], [-3.142, 3.21, -5.916], [3.14, 5.107, -5.891], [3.141, 3.211, -5.911], [0.001, 0.01, -5.877], [0.0, 8.31, -5.899], [-1.573, 2.55, -4.994], [4.718, 5.681, -4.994], [1.573, 7.647, -4.994], [1.573, 5.681, -4.994], [1.573, 2.55, -4.994], [-4.718, 5.681, -4.994], [-1.573, 7.647, -4.994], [-1.573, 5.681, -4.994], [1.573, 5.109, -3.178], [1.573, 3.217, -3.178], [-1.573, 5.109, -3.178], [-1.573, 3.217, -3.178], [4.718, 5.109, -3.178], [-1.573, 8.314, -3.178], [-4.718, 5.109, -3.178], [1.573, 8.314, -3.178], [0.0, 2.55, -2.27], [0.0, 0.584, -2.27], [-3.145, 2.55, -2.27], [3.145, 5.681, -2.27], [3.145, 2.55, -2.27], [-3.145, 5.681, -2.27], [0.0, 7.647, -2.27], [0.0, 5.681, -2.27], [3.145, 5.109, -0.454], [3.145, 3.217, -0.454], [0.0, 5.109, -0.454], [0.0, 3.217, -0.454], [0.0, 0.012, -0.454], [0.0, 8.314, -0.454], [-3.145, 5.109, -0.454], [-3.145, 3.217, -0.454], [1.573, 2.55, 0.454], [-4.718, 5.681, 0.454], [-1.573, 2.55, 0.454], [4.718, 5.681, 0.454], [-1.573, 7.647, 0.454], [-1.573, 5.681, 0.454], [1.573, 7.647, 0.454], [1.573, 5.681, 0.454], [4.718, 5.109, 2.27], [-1.573, 8.314, 2.27], [1.573, 5.109, 2.27], [1.573, 3.217, 2.27], [-4.718, 5.109, 2.27], [1.573, 8.314, 2.27], [-1.573, 5.109, 2.27], [-1.573, 3.217, 2.27], [3.145, 2.55, 3.178], [-3.145, 5.681, 3.178], [0.0, 2.55, 3.178], [0.0, 0.584, 3.178], [0.0, 7.647, 3.178], [0.0, 5.681, 3.178], [-3.145, 2.55, 3.178], [3.145, 5.681, 3.178], [0.0, 0.012, 4.994], [0.0, 8.314, 4.994], [3.145, 5.109, 4.994], [3.145, 3.217, 4.994], [-3.145, 5.109, 4.994], [-3.145, 3.217, 4.994], [0.0, 5.109, 4.994], [0.0, 3.217, 4.994], [-1.573, 7.645, 5.884], [-1.575, 5.683, 5.901], [1.568, 2.552, 5.902], [-4.716, 5.687, 5.908], [1.579, 7.648, 5.898], [1.572, 5.686, 5.905], [-1.573, 2.553, 5.904], [4.718, 5.692, 5.896], [4.712, 5.118, 7.716], [-1.579, 5.105, 7.724], [-1.574, 8.319, 7.678], [1.574, 5.112, 7.732], [-4.714, 5.112, 7.734], [1.59, 8.315, 7.705], [1.564, 3.217, 7.716], [-1.571, 3.217, 7.718], [0.0, 7.639, 8.563], [-3.138, 7.628, 8.574], [-0.007, 0.607, 8.617], [-0.012, 5.678, 8.63], [-0.008, 2.562, 8.639], [3.148, 5.707, 8.639], [3.155, 7.666, 8.642], [-3.138, 5.669, 8.665], [3.154, 3.23, 10.335], [0.043, 8.335, 10.323], [0.003, 10.209, 10.429], [-0.052, 5.122, 10.464], [3.154, 5.093, 10.458], [-0.049, 3.222, 10.48], [-3.101, 3.222, 10.485], [-3.125, 5.138, 10.536], [-1.544, 7.818, 11.275], [1.593, 2.637, 11.312], [1.577, 7.633, 11.293], [1.562, 5.646, 11.296], [-4.737, 5.759, 11.317], [-1.566, 5.821, 11.427], [-1.569, 2.454, 11.437], [4.723, 5.575, 11.409], [1.046, 5.291, 13.225], [-5.197, 5.601, 13.247], [4.981, 4.489, 13.429], [2.664, 3.037, 13.465], [-1.343, 6.408, 13.464], [0.839, 8.06, 13.498], [-1.751, 3.126, 13.778], [4.331, 6.262, 15.284], [-3.919, 6.428, 15.422], [2.353, 4.654, 15.461], [0.271, 2.962, 15.44], [-1.834, 8.074, 15.531], [-1.936, 4.824, 15.491], [0.316, 6.396, 15.573], [0.276, 9.737, 15.591], [2.393, 8.104, 15.64], [1.933, 2.986, 17.532], [1.983, 6.405, 17.605], [-4.312, 4.65, 17.616], [-0.133, 8.053, 17.657], [-0.101, 1.261, 17.572], [-0.113, 4.678, 17.606], [-2.15, 2.955, 17.601], [-2.21, 6.393, 17.682], [4.09, 4.698, 17.626], [-0.537, 2.985, 19.694], [-0.506, 6.376, 19.72], [5.758, 4.693, 19.696], [3.694, 3.009, 19.71], [3.694, 6.374, 19.732], [-2.595, 4.694, 19.726], [1.63, 8.079, 19.771], [-4.695, 6.39, 19.741], [1.624, 4.673, 19.754], [-3.007, 2.939, 21.84], [-2.979, 6.407, 21.744], [3.264, 4.703, 21.863], [1.216, 2.942, 21.785], [1.218, 6.358, 21.878], [-5.077, 4.655, 21.833], [-0.839, 8.109, 21.883], [-0.888, 1.29, 21.881], [-0.833, 4.651, 21.871]]}}, {"contact_face": "(112)", "contact_strains_percent": [2.1, -5.5], "area_angstrom2": 64.1, "formula": "Al36Ga37Ge42N73W18", "electron_barrier_eV": 1.62, "hole_barrier_eV": 2.57, "interface_energy_J_per_m2": 2.11, "rough_electron_barrier_at_the_opposite_face_eV": 1.58, "k_mesh": [4, 4, 1], "largest_force_eV_per_angstrom": 0.092, "relaxation_settled": true, "thickest_mixed_layer_angstrom": 0.0, "contact_atoms": 60, "contact_atoms_over_3.6_angstrom_from_the_semiconductors": 42, "structure_from_the_learned_potential": {"lattice_angstrom": [[-6.291, 0.0, 0.0], [-3.145, -10.195, 0.0], [-0.309, -4.541, 39.919]], "species": ["Ge", "Ge", "Ge", "Ge", "Ge", "Ge", "W", "W", "W", "Ge", "Ge", "Ge", "Ge", "Ge", "Ge", "N", "Ga", "N", "N", "Al", "N", "Al", "Al", "N", "Al", "Ga", "Ga", "N", "N", "Ga", "N", "N", "Ga", "N", "N", "Al", "Al", "N", "Al", "Al", "N", "N", "N", "N", "Ga", "N", "Ga", "Ga", "Ga", "Al", "N", "Al", "N", "Al", "N", "Al", "N", "Ga", "N", "Ga", "N", "Ga", "N", "Ga", "N", "Al", "N", "Al", "N", "Al", "N", "Al", "N", "Ga", "N", "Ga", "N", "Ga", "N", "Ga", "N", "Al", "N", "Al", "N", "Al", "N", "Al", "N", "Ga", "N", "Ga", "N", "Ga", "N", "Ga", "N", "Al", "N", "Al", "N", "Al", "N", "Al", "N", "Ga", "N", "Ga", "N", "Ga", "N", "Ga", "N", "Al", "N", "Al", "N", "Al", "N", "Al", "N", "Ga", "N", "Ga", "N", "Ga", "N", "Ga", "N", "Al", "Al", "Al", "Al", "N", "N", "N", "N", "N", "N", "N", "Ga", "Ga", "Ga", "N", "Ga", "Al", "Al", "Al", "N", "N", "Al", "N", "N", "N", "Ga", "N", "N", "N", "Ga", "Ga", "Ga", "Ge", "Ge", "Ge", "Ge", "Ge", "Ge", "W", "W", "W", "Ge", "Ge", "Ge", "Ge", "Ge", "Ge", "W", "W", "W", "Ge", "Ge", "Ge", "Ge", "Ge", "Ge", "W", "W", "W", "Ge", "Ge", "Ge", "Ge", "Ge", "Ge", "W", "W", "W", "Ge", "Ge", "Ge", "Ge", "Ge", "Ge", "W", "W", "W"], "cartesian_positions_angstrom": [[-6.594, -1.787, -16.345], [-3.412, -5.238, -16.292], [-6.649, -8.657, -16.169], [-4.159, -2.607, -15.841], [-7.246, -5.907, -15.675], [-4.149, -9.426, -15.629], [-1.807, -3.462, -15.095], [-4.933, -6.873, -15.021], [-4.988, -0.252, -14.793], [-6.089, -4.649, -13.623], [-5.786, -9.379, -13.724], [-3.536, -4.826, -13.653], [-6.343, -2.11, -13.524], [-3.153, -1.855, -13.51], [-2.92, -7.577, -13.271], [-8.899, -9.513, -13.169], [-6.746, -7.122, -13.094], [-6.318, -1.856, -11.557], [-3.155, -1.83, -11.522], [-9.338, -10.13, -11.421], [-3.156, -7.071, -11.333], [-3.082, 0.046, -11.251], [-3.176, -5.186, -11.208], [-6.334, -6.976, -11.194], [-6.308, -5.127, -11.163], [-4.731, -2.538, -10.567], [-1.584, -2.534, -10.561], [-4.631, -9.628, -10.448], [-1.614, -4.493, -10.414], [-4.73, -7.68, -10.425], [-4.725, -4.496, -10.383], [-7.812, -9.629, -10.409], [-7.889, -7.684, -10.352], [-4.723, -1.901, -8.72], [-1.574, -1.897, -8.72], [-1.539, -0.007, -8.617], [-4.704, -0.015, -8.6], [-4.716, -6.986, -8.616], [-7.879, -5.081, -8.568], [-4.723, -5.089, -8.561], [-7.882, -6.975, -8.581], [-6.27, -9.624, -7.729], [-3.128, -9.625, -7.715], [-6.301, -4.51, -7.706], [-3.148, -2.545, -7.756], [-3.154, -4.504, -7.698], [-6.292, -2.549, -7.754], [-6.29, -7.653, -7.701], [-3.156, -7.656, -7.685], [-3.146, -5.086, -5.879], [-3.148, -6.98, -5.893], [-6.292, -5.088, -5.882], [-6.29, -6.983, -5.903], [-3.143, -10.193, -5.889], [-6.292, -1.892, -5.935], [-6.286, -10.19, -5.895], [-3.146, -1.889, -5.935], [-4.718, -7.645, -4.994], [-4.718, -9.611, -4.994], [-7.864, -7.645, -4.994], [-7.864, -9.611, -4.994], [-1.573, -2.548, -4.994], [-1.573, -4.514, -4.994], [-4.718, -2.548, -4.994], [-4.718, -4.514, -4.994], [-1.573, -5.086, -3.178], [-7.864, -6.978, -3.178], [-4.718, -5.086, -3.178], [-4.718, -6.978, -3.178], [-7.864, -10.184, -3.178], [-4.718, -1.881, -3.178], [-4.718, -10.184, -3.178], [-1.573, -1.881, -3.178], [-3.145, -7.645, -2.27], [-3.145, -9.611, -2.27], [-6.291, -7.645, -2.27], [-6.291, -9.611, -2.27], [-6.291, -2.548, -2.27], [-6.291, -4.514, -2.27], [-3.145, -2.548, -2.27], [-3.145, -4.514, -2.27], [-6.291, -5.086, -0.454], [-6.291, -6.978, -0.454], [-3.145, -5.086, -0.454], [-3.145, -6.978, -0.454], [-6.291, -10.184, -0.454], [-3.145, -1.881, -0.454], [-3.145, -10.184, -0.454], [-6.291, -1.881, -0.454], [-7.864, -7.645, 0.454], [-7.864, -9.611, 0.454], [-4.718, -7.645, 0.454], [-4.718, -9.611, 0.454], [-4.718, -2.548, 0.454], [-4.718, -4.514, 0.454], [-1.573, -2.548, 0.454], [-1.573, -4.514, 0.454], [-4.718, -5.086, 2.27], [-4.718, -6.978, 2.27], [-1.573, -5.086, 2.27], [-7.864, -6.978, 2.27], [-4.718, -10.184, 2.27], [-1.573, -1.881, 2.27], [-7.864, -10.184, 2.27], [-4.718, -1.881, 2.27], [-6.291, -7.645, 3.178], [-6.291, -9.611, 3.178], [-3.145, -7.645, 3.178], [-3.145, -9.611, 3.178], [-3.145, -2.548, 3.178], [-3.145, -4.514, 3.178], [-6.291, -2.548, 3.178], [-6.291, -4.514, 3.178], [-3.145, -5.086, 4.994], [-3.145, -6.978, 4.994], [-6.291, -5.086, 4.994], [-6.291, -6.978, 4.994], [-3.145, -10.184, 4.994], [-6.291, -1.881, 4.994], [-6.291, -10.184, 4.994], [-3.145, -1.881, 4.994], [-4.718, -7.643, 5.891], [-4.718, -9.608, 5.904], [-7.863, -7.644, 5.884], [-7.864, -9.608, 5.902], [-1.575, -2.543, 5.899], [-1.575, -4.507, 5.909], [-4.716, -2.545, 5.897], [-4.717, -4.51, 5.91], [-4.717, 0.008, 7.698], [-1.569, 0.01, 7.701], [-7.866, -5.081, 7.71], [-4.713, -5.085, 7.711], [-7.863, -6.972, 7.706], [-4.722, -6.978, 7.724], [-4.713, -1.885, 7.736], [-1.581, -1.885, 7.742], [-3.141, -9.601, 8.61], [-6.29, -9.609, 8.609], [-6.289, -4.516, 8.62], [-6.304, -7.644, 8.597], [-3.136, -7.636, 8.596], [-6.289, -2.555, 8.618], [-3.146, -4.519, 8.651], [-3.15, -2.562, 8.647], [-3.14, -0.015, 10.383], [-6.28, -0.004, 10.392], [-6.282, -5.075, 10.41], [-6.289, -1.872, 10.448], [-3.13, -6.967, 10.432], [-3.145, -5.07, 10.469], [-6.318, -6.975, 10.449], [-3.159, -1.894, 10.514], [-4.707, -9.651, 11.278], [-4.718, -7.686, 11.248], [-7.851, -9.646, 11.287], [-1.547, -4.438, 11.298], [-4.734, -4.438, 11.317], [-7.871, -7.672, 11.374], [-1.542, -2.463, 11.407], [-4.763, -2.468, 11.459], [-1.774, -0.309, 13.098], [-4.559, -0.194, 13.136], [-7.567, -4.543, 13.221], [-5.034, -4.596, 13.259], [-4.666, -7.214, 13.555], [-8.424, -7.748, 13.836], [-6.18, -1.969, 14.376], [-6.21, -8.858, 14.816], [-3.088, -5.434, 14.824], [-3.962, -2.998, 15.232], [-3.849, -9.777, 15.343], [-6.987, -6.336, 15.438], [-1.456, -3.579, 15.842], [-4.579, -0.409, 15.98], [-4.608, -7.122, 16.13], [-2.226, -1.199, 16.771], [-5.416, -4.597, 16.8], [-8.548, -8.02, 16.745], [-6.188, -8.896, 17.418], [-6.176, -2.102, 17.355], [-3.009, -5.43, 17.412], [-3.788, -9.702, 18.096], [-3.778, -2.888, 18.062], [-6.95, -6.286, 18.121], [-4.581, -0.376, 18.749], [-1.434, -3.763, 18.795], [-4.579, -7.162, 18.793], [-8.506, -8.043, 19.428], [-2.212, -1.247, 19.424], [-5.358, -4.625, 19.441], [-6.128, -8.866, 20.156], [-6.126, -2.056, 20.164], [-2.977, -5.434, 20.158], [-3.752, -9.737, 20.804], [-3.762, -2.912, 20.795], [-6.903, -6.315, 20.819], [-4.537, -7.194, 21.453], [-4.55, -0.425, 21.51], [-1.406, -3.78, 21.513], [-8.442, -8.015, 22.172], [-2.18, -1.228, 22.222], [-5.302, -4.585, 22.23], [-6.07, -8.876, 22.769], [-6.097, -2.1, 22.847], [-2.956, -5.469, 22.78]]}, "structure_relaxed_in_r2scan": {"lattice_angstrom": [[-6.291, 0.0, 0.0], [-3.145, -10.195, 0.0], [-0.142, -4.615, 39.976]], "species": ["Ge", "Ge", "Ge", "Ge", "Ge", "Ge", "W", "W", "W", "Ge", "Ge", "Ge", "Ge", "Ge", "Ge", "N", "Ga", "N", "N", "Al", "N", "Al", "Al", "N", "Al", "Ga", "Ga", "N", "N", "Ga", "N", "N", "Ga", "N", "N", "Al", "Al", "N", "Al", "Al", "N", "N", "N", "N", "Ga", "N", "Ga", "Ga", "Ga", "Al", "N", "Al", "N", "Al", "N", "Al", "N", "Ga", "N", "Ga", "N", "Ga", "N", "Ga", "N", "Al", "N", "Al", "N", "Al", "N", "Al", "N", "Ga", "N", "Ga", "N", "Ga", "N", "Ga", "N", "Al", "N", "Al", "N", "Al", "N", "Al", "N", "Ga", "N", "Ga", "N", "Ga", "N", "Ga", "N", "Al", "N", "Al", "N", "Al", "N", "Al", "N", "Ga", "N", "Ga", "N", "Ga", "N", "Ga", "N", "Al", "N", "Al", "N", "Al", "N", "Al", "N", "Ga", "N", "Ga", "N", "Ga", "N", "Ga", "N", "Al", "Al", "Al", "Al", "N", "N", "N", "N", "N", "N", "N", "Ga", "Ga", "Ga", "N", "Ga", "Al", "Al", "Al", "N", "N", "Al", "N", "N", "N", "Ga", "N", "N", "N", "Ga", "Ga", "Ga", "Ge", "Ge", "Ge", "Ge", "Ge", "Ge", "W", "W", "W", "Ge", "Ge", "Ge", "Ge", "Ge", "Ge", "W", "W", "W", "Ge", "Ge", "Ge", "Ge", "Ge", "Ge", "W", "W", "W", "Ge", "Ge", "Ge", "Ge", "Ge", "Ge", "W", "W", "W", "Ge", "Ge", "Ge", "Ge", "Ge", "Ge", "W", "W", "W"], "cartesian_positions_angstrom": [[-6.668, -1.75, -16.322], [-3.48, -5.205, -16.316], [-6.687, -8.616, -16.221], [-4.178, -2.556, -15.822], [-7.309, -5.914, -15.699], [-4.172, -9.384, -15.607], [-1.846, -3.459, -15.133], [-4.956, -6.833, -15.056], [-5.011, -0.241, -14.816], [-6.037, -4.649, -13.644], [-5.827, -9.407, -13.738], [-3.498, -4.784, -13.647], [-6.264, -2.15, -13.516], [-3.117, -1.8, -13.514], [-2.923, -7.576, -13.279], [-8.886, -9.491, -13.143], [-6.73, -7.143, -13.117], [-6.308, -1.85, -11.537], [-3.156, -1.808, -11.5], [-9.329, -10.126, -11.424], [-3.153, -7.057, -11.317], [-3.08, 0.086, -11.286], [-3.184, -5.167, -11.249], [-6.329, -6.959, -11.196], [-6.306, -5.098, -11.206], [-4.723, -2.528, -10.574], [-1.586, -2.521, -10.578], [-4.626, -9.618, -10.433], [-1.615, -4.48, -10.411], [-4.728, -7.67, -10.44], [-4.725, -4.48, -10.367], [-7.807, -9.614, -10.388], [-7.886, -7.67, -10.368], [-4.72, -1.896, -8.704], [-1.571, -1.894, -8.707], [-1.538, -0.001, -8.63], [-4.699, -0.007, -8.609], [-4.715, -6.982, -8.607], [-7.879, -5.074, -8.591], [-4.723, -5.083, -8.577], [-7.879, -6.97, -8.572], [-6.265, -9.618, -7.716], [-3.127, -9.619, -7.703], [-6.302, -4.506, -7.699], [-3.145, -2.545, -7.764], [-3.152, -4.502, -7.691], [-6.291, -2.548, -7.763], [-6.288, -7.648, -7.71], [-3.155, -7.653, -7.695], [-3.146, -5.086, -5.89], [-3.148, -6.98, -5.884], [-6.293, -5.087, -5.894], [-6.29, -6.982, -5.892], [-3.144, -10.193, -5.898], [-6.291, -1.892, -5.925], [-6.286, -10.189, -5.904], [-3.146, -1.89, -5.926], [-4.718, -7.645, -4.994], [-4.718, -9.611, -4.994], [-7.864, -7.645, -4.994], [-7.864, -9.611, -4.994], [-1.573, -2.548, -4.994], [-1.573, -4.514, -4.994], [-4.718, -2.548, -4.994], [-4.718, -4.514, -4.994], [-1.573, -5.086, -3.178], [-7.864, -6.978, -3.178], [-4.718, -5.086, -3.178], [-4.718, -6.978, -3.178], [-7.864, -10.184, -3.178], [-4.718, -1.881, -3.178], [-4.718, -10.184, -3.178], [-1.573, -1.881, -3.178], [-3.145, -7.645, -2.27], [-3.145, -9.611, -2.27], [-6.291, -7.645, -2.27], [-6.291, -9.611, -2.27], [-6.291, -2.548, -2.27], [-6.291, -4.514, -2.27], [-3.145, -2.548, -2.27], [-3.145, -4.514, -2.27], [-6.291, -5.086, -0.454], [-6.291, -6.978, -0.454], [-3.145, -5.086, -0.454], [-3.145, -6.978, -0.454], [-6.291, -10.184, -0.454], [-3.145, -1.881, -0.454], [-3.145, -10.184, -0.454], [-6.291, -1.881, -0.454], [-7.864, -7.645, 0.454], [-7.864, -9.611, 0.454], [-4.718, -7.645, 0.454], [-4.718, -9.611, 0.454], [-4.718, -2.548, 0.454], [-4.718, -4.514, 0.454], [-1.573, -2.548, 0.454], [-1.573, -4.514, 0.454], [-4.718, -5.086, 2.27], [-4.718, -6.978, 2.27], [-1.573, -5.086, 2.27], [-7.864, -6.978, 2.27], [-4.718, -10.184, 2.27], [-1.573, -1.881, 2.27], [-7.864, -10.184, 2.27], [-4.718, -1.881, 2.27], [-6.291, -7.645, 3.178], [-6.291, -9.611, 3.178], [-3.145, -7.645, 3.178], [-3.145, -9.611, 3.178], [-3.145, -2.548, 3.178], [-3.145, -4.514, 3.178], [-6.291, -2.548, 3.178], [-6.291, -4.514, 3.178], [-3.145, -5.086, 4.994], [-3.145, -6.978, 4.994], [-6.291, -5.086, 4.994], [-6.291, -6.978, 4.994], [-3.145, -10.184, 4.994], [-6.291, -1.881, 4.994], [-6.291, -10.184, 4.994], [-3.145, -1.881, 4.994], [-4.719, -7.644, 5.894], [-4.719, -9.606, 5.894], [-7.864, -7.644, 5.891], [-7.863, -9.606, 5.894], [-1.578, -2.542, 5.916], [-1.576, -4.503, 5.897], [-4.716, -2.542, 5.914], [-4.717, -4.503, 5.895], [-4.723, 0.016, 7.71], [-1.579, 0.014, 7.71], [-7.879, -5.072, 7.715], [-4.724, -5.075, 7.71], [-7.869, -6.967, 7.688], [-4.729, -6.97, 7.696], [-4.72, -1.878, 7.738], [-1.596, -1.88, 7.742], [-3.151, -9.589, 8.595], [-6.295, -9.602, 8.611], [-6.3, -4.497, 8.597], [-6.305, -7.634, 8.598], [-3.148, -7.625, 8.591], [-6.302, -2.544, 8.639], [-3.161, -4.494, 8.634], [-3.163, -2.543, 8.694], [-3.154, 0.003, 10.418], [-6.294, 0.015, 10.398], [-6.294, -5.056, 10.405], [-6.318, -1.855, 10.436], [-3.148, -6.94, 10.378], [-3.189, -5.047, 10.468], [-6.311, -6.949, 10.397], [-3.181, -1.879, 10.557], [-4.714, -9.618, 11.285], [-4.718, -7.632, 11.269], [-7.867, -9.611, 11.264], [-1.58, -4.42, 11.267], [-4.765, -4.418, 11.313], [-7.875, -7.613, 11.34], [-1.549, -2.452, 11.469], [-4.82, -2.447, 11.528], [-1.69, -0.196, 13.134], [-4.741, -0.007, 13.179], [-7.646, -4.866, 13.142], [-5.134, -4.564, 13.288], [-4.657, -7.222, 13.569], [-8.402, -7.668, 13.686], [-6.122, -1.975, 14.365], [-6.202, -8.851, 14.86], [-3.14, -5.44, 14.869], [-3.924, -2.975, 15.273], [-3.851, -9.768, 15.467], [-7.002, -6.375, 15.479], [-1.397, -3.597, 15.754], [-4.543, -0.419, 15.971], [-4.586, -7.131, 16.152], [-2.208, -1.223, 16.803], [-5.399, -4.593, 16.824], [-8.533, -7.996, 16.836], [-6.164, -8.912, 17.447], [-6.168, -2.114, 17.388], [-2.979, -5.448, 17.45], [-3.754, -9.719, 18.157], [-3.735, -2.905, 18.075], [-6.902, -6.289, 18.167], [-4.545, -0.399, 18.765], [-1.401, -3.78, 18.859], [-4.546, -7.172, 18.835], [-8.461, -8.062, 19.472], [-2.165, -1.267, 19.462], [-5.31, -4.646, 19.492], [-6.062, -8.893, 20.198], [-6.052, -2.083, 20.188], [-2.911, -5.474, 20.2], [-3.683, -9.774, 20.847], [-3.681, -2.955, 20.831], [-6.822, -6.362, 20.851], [-4.468, -7.231, 21.514], [-4.478, -0.453, 21.54], [-1.325, -3.811, 21.557], [-8.353, -8.052, 22.226], [-2.09, -1.268, 22.272], [-5.21, -4.656, 22.311], [-5.973, -8.931, 22.81], [-5.986, -2.153, 22.867], [-2.828, -5.518, 22.792]]}}, {"contact_face": "(112)", "contact_strains_percent": [2.1, -5.5], "area_angstrom2": 64.1, "formula": "Al32Ga36Ge36N68W18", "electron_barrier_eV": 1.49, "hole_barrier_eV": 2.69, "interface_energy_J_per_m2": 2.18, "rough_electron_barrier_at_the_opposite_face_eV": 1.37, "k_mesh": [4, 4, 1], "largest_force_eV_per_angstrom": 0.105, "relaxation_settled": true, "thickest_mixed_layer_angstrom": 0.0, "contact_atoms": 54, "contact_atoms_over_3.6_angstrom_from_the_semiconductors": 38, "structure_from_the_learned_potential": {"lattice_angstrom": [[-6.291, 0.0, 0.0], [-3.145, -10.195, 0.0], [-4.195, -4.356, 36.744]], "species": ["Ge", "Ge", "Ge", "W", "W", "W", "Ge", "Ge", "Ge", "Ge", "Ge", "Ge", "W", "W", "W", "Ga", "N", "Ga", "N", "Ga", "N", "Ga", "N", "N", "Al", "N", "Al", "N", "Al", "Al", "N", "N", "N", "Ga", "N", "Ga", "N", "Ga", "Ga", "Al", "N", "Al", "N", "Al", "N", "Al", "N", "Ga", "N", "Ga", "N", "Ga", "N", "Ga", "N", "Al", "N", "Al", "N", "Al", "N", "Al", "N", "Ga", "N", "Ga", "N", "Ga", "N", "Ga", "N", "Al", "N", "Al", "N", "Al", "N", "Al", "N", "Ga", "N", "Ga", "N", "Ga", "N", "Ga", "N", "Al", "N", "Al", "N", "Al", "N", "Al", "N", "Ga", "N", "Ga", "N", "Ga", "N", "Ga", "N", "Al", "N", "Al", "N", "Al", "N", "Al", "N", "Ga", "N", "Ga", "N", "Ga", "N", "Ga", "N", "Al", "Al", "Al", "Al", "N", "N", "N", "N", "N", "Ga", "N", "Ga", "N", "N", "Ga", "Ga", "Al", "Al", "N", "Al", "N", "Al", "N", "N", "N", "N", "Ga", "N", "N", "Ga", "Ga", "Ga", "Ge", "Ge", "Ge", "Ge", "Ge", "Ge", "W", "W", "W", "Ge", "Ge", "Ge", "Ge", "Ge", "Ge", "W", "W", "W", "Ge", "Ge", "Ge", "Ge", "Ge", "Ge", "W", "W", "W", "Ge", "Ge", "Ge", "Ge", "Ge", "Ge", "W", "W", "W", "Ge", "Ge", "Ge"], "cartesian_positions_angstrom": [[-6.145, -7.204, -14.599], [-2.956, -3.847, -14.573], [-6.121, -0.41, -14.546], [-5.298, -2.876, -14.09], [-2.273, -6.332, -13.982], [-5.312, -9.76, -13.916], [-7.714, -8.802, -13.334], [-4.76, -5.321, -13.208], [-1.286, -2.23, -13.138], [-3.811, -1.599, -12.494], [-3.723, -8.013, -12.35], [-7.125, -5.757, -11.838], [-6.104, -0.378, -11.834], [-3.119, -3.977, -11.665], [-6.119, -9.659, -11.357], [-5.271, -7.232, -10.588], [-1.486, -4.481, -10.507], [-1.299, -2.417, -10.459], [-4.555, -10.083, -10.439], [-8.036, -7.741, -10.455], [-7.892, -9.706, -10.347], [-4.986, -2.347, -10.361], [-4.375, -4.234, -10.334], [-4.777, -6.914, -8.732], [-7.844, -5.092, -8.672], [-7.905, -6.992, -8.665], [-4.679, -5.036, -8.609], [-1.553, -1.946, -8.597], [-1.536, -0.063, -8.553], [-4.723, 0.001, -8.535], [-4.71, -1.873, -8.543], [-6.278, -4.528, -7.743], [-6.262, -9.605, -7.728], [-3.201, -7.629, -7.763], [-3.107, -4.534, -7.72], [-6.31, -7.636, -7.743], [-3.157, -9.596, -7.693], [-3.13, -2.584, -7.706], [-6.284, -2.581, -7.656], [-3.138, -5.098, -5.89], [-3.159, -6.99, -5.938], [-6.29, -5.097, -5.897], [-6.294, -6.988, -5.931], [-3.146, -10.176, -5.87], [-6.292, -1.876, -5.888], [-6.285, -10.186, -5.884], [-3.142, -1.885, -5.912], [-4.718, -7.645, -4.994], [-4.718, -9.611, -4.994], [-7.864, -7.645, -4.994], [-7.864, -9.611, -4.994], [-1.573, -2.548, -4.994], [-1.573, -4.514, -4.994], [-4.718, -2.548, -4.994], [-4.718, -4.514, -4.994], [-1.573, -5.086, -3.178], [-7.864, -6.978, -3.178], [-4.718, -5.086, -3.178], [-4.718, -6.978, -3.178], [-7.864, -10.184, -3.178], [-4.718, -1.881, -3.178], [-4.718, -10.184, -3.178], [-1.573, -1.881, -3.178], [-3.145, -7.645, -2.27], [-3.145, -9.611, -2.27], [-6.291, -7.645, -2.27], [-6.291, -9.611, -2.27], [-6.291, -2.548, -2.27], [-6.291, -4.514, -2.27], [-3.145, -2.548, -2.27], [-3.145, -4.514, -2.27], [-6.291, -5.086, -0.454], [-6.291, -6.978, -0.454], [-3.145, -5.086, -0.454], [-3.145, -6.978, -0.454], [-6.291, -10.184, -0.454], [-3.145, -1.881, -0.454], [-3.145, -10.184, -0.454], [-6.291, -1.881, -0.454], [-7.864, -7.645, 0.454], [-7.864, -9.611, 0.454], [-4.718, -7.645, 0.454], [-4.718, -9.611, 0.454], [-4.718, -2.548, 0.454], [-4.718, -4.514, 0.454], [-1.573, -2.548, 0.454], [-1.573, -4.514, 0.454], [-4.718, -5.086, 2.27], [-4.718, -6.978, 2.27], [-1.573, -5.086, 2.27], [-7.864, -6.978, 2.27], [-4.718, -10.184, 2.27], [-1.573, -1.881, 2.27], [-7.864, -10.184, 2.27], [-4.718, -1.881, 2.27], [-6.291, -7.645, 3.178], [-6.291, -9.611, 3.178], [-3.145, -7.645, 3.178], [-3.145, -9.611, 3.178], [-3.145, -2.548, 3.178], [-3.145, -4.514, 3.178], [-6.291, -2.548, 3.178], [-6.291, -4.514, 3.178], [-3.145, -5.086, 4.994], [-3.145, -6.978, 4.994], [-6.291, -5.086, 4.994], [-6.291, -6.978, 4.994], [-3.145, -10.184, 4.994], [-6.291, -1.881, 4.994], [-6.291, -10.184, 4.994], [-3.145, -1.881, 4.994], [-4.721, -7.638, 5.907], [-4.72, -9.6, 5.904], [-7.86, -7.643, 5.901], [-7.862, -9.606, 5.907], [-1.573, -2.549, 5.876], [-1.571, -4.514, 5.905], [-4.717, -2.548, 5.885], [-4.722, -4.514, 5.91], [-7.86, -5.093, 7.704], [-1.573, 0.021, 7.701], [-4.726, -5.089, 7.713], [-4.713, 0.015, 7.709], [-1.572, -1.874, 7.688], [-4.715, -1.882, 7.709], [-7.856, -6.984, 7.747], [-4.726, -6.981, 7.762], [-3.145, -4.51, 8.598], [-6.301, -2.563, 8.567], [-3.145, -9.601, 8.612], [-3.132, -2.545, 8.58], [-6.287, -9.595, 8.636], [-6.3, -4.531, 8.645], [-3.139, -7.649, 8.632], [-6.297, -7.636, 8.679], [-3.137, -5.084, 10.376], [-0.009, 0.008, 10.395], [-6.315, -1.882, 10.367], [-3.124, 0.027, 10.429], [-3.112, -1.864, 10.404], [-6.321, -5.089, 10.468], [-3.108, -6.968, 10.484], [-6.33, -6.976, 10.595], [-4.706, -4.48, 11.256], [-4.698, -9.523, 11.289], [-4.727, -2.516, 11.241], [-1.618, -4.486, 11.307], [-7.877, -9.657, 11.324], [-1.566, -2.513, 11.352], [-4.68, -7.542, 11.402], [-7.916, -7.698, 11.531], [-4.724, -0.702, 12.902], [-1.9, -4.967, 13.211], [-4.408, -4.548, 13.202], [-4.499, -9.37, 13.251], [-0.834, -1.705, 13.608], [-6.903, -8.124, 14.036], [-3.084, -7.382, 14.516], [-6.335, -3.947, 14.788], [-3.066, -0.422, 14.8], [-5.363, -6.321, 15.03], [-2.404, -2.987, 15.299], [-8.625, -9.812, 15.299], [-4.743, -2.238, 15.834], [-7.878, -5.664, 15.955], [-4.695, -8.976, 16.05], [-3.949, -4.779, 16.739], [-0.79, -1.356, 16.708], [-7.101, -8.171, 16.718], [-3.162, -7.266, 17.294], [-6.305, -3.874, 17.367], [-3.166, -0.502, 17.386], [-5.562, -6.475, 17.989], [-2.414, -3.087, 18.027], [-8.687, -9.87, 18.055], [-7.905, -5.606, 18.723], [-4.762, -2.205, 18.74], [-4.764, -8.997, 18.737], [-7.112, -8.115, 19.409], [-3.979, -4.742, 19.38], [-0.84, -1.331, 19.393], [-3.22, -7.32, 20.068], [-6.366, -3.931, 20.081], [-3.222, -0.518, 20.117], [-5.574, -6.426, 20.756], [-2.434, -3.055, 20.758], [-8.736, -9.839, 20.762], [-4.797, -8.971, 21.529], [-7.917, -5.576, 21.451], [-4.824, -2.183, 21.47]]}, "structure_relaxed_in_r2scan": {"lattice_angstrom": [[-6.291, 0.0, 0.0], [-3.145, -10.195, 0.0], [-4.363, -4.314, 36.73]], "species": ["Ge", "Ge", "Ge", "W", "W", "W", "Ge", "Ge", "Ge", "Ge", "Ge", "Ge", "W", "W", "W", "Ga", "N", "Ga", "N", "Ga", "N", "Ga", "N", "N", "Al", "N", "Al", "N", "Al", "Al", "N", "N", "N", "Ga", "N", "Ga", "N", "Ga", "Ga", "Al", "N", "Al", "N", "Al", "N", "Al", "N", "Ga", "N", "Ga", "N", "Ga", "N", "Ga", "N", "Al", "N", "Al", "N", "Al", "N", "Al", "N", "Ga", "N", "Ga", "N", "Ga", "N", "Ga", "N", "Al", "N", "Al", "N", "Al", "N", "Al", "N", "Ga", "N", "Ga", "N", "Ga", "N", "Ga", "N", "Al", "N", "Al", "N", "Al", "N", "Al", "N", "Ga", "N", "Ga", "N", "Ga", "N", "Ga", "N", "Al", "N", "Al", "N", "Al", "N", "Al", "N", "Ga", "N", "Ga", "N", "Ga", "N", "Ga", "N", "Al", "Al", "Al", "Al", "N", "N", "N", "N", "N", "Ga", "N", "Ga", "N", "N", "Ga", "Ga", "Al", "Al", "N", "Al", "N", "Al", "N", "N", "N", "N", "Ga", "N", "N", "Ga", "Ga", "Ga", "Ge", "Ge", "Ge", "Ge", "Ge", "Ge", "W", "W", "W", "Ge", "Ge", "Ge", "Ge", "Ge", "Ge", "W", "W", "W", "Ge", "Ge", "Ge", "Ge", "Ge", "Ge", "W", "W", "W", "Ge", "Ge", "Ge", "Ge", "Ge", "Ge", "W", "W", "W", "Ge", "Ge", "Ge"], "cartesian_positions_angstrom": [[-6.077, -7.207, -14.599], [-2.881, -3.834, -14.546], [-6.037, -0.404, -14.553], [-5.257, -2.894, -14.119], [-2.207, -6.322, -14.011], [-5.25, -9.824, -13.942], [-7.639, -8.778, -13.311], [-4.659, -5.339, -13.226], [-1.258, -2.212, -13.149], [-3.823, -1.552, -12.523], [-3.675, -8.05, -12.374], [-7.151, -5.769, -11.816], [-6.119, -0.382, -11.869], [-3.139, -3.934, -11.672], [-6.12, -9.65, -11.341], [-5.246, -7.213, -10.644], [-1.494, -4.463, -10.503], [-1.303, -2.4, -10.484], [-4.562, -10.054, -10.41], [-8.077, -7.717, -10.467], [-7.844, -9.679, -10.324], [-5.022, -2.351, -10.382], [-4.374, -4.231, -10.328], [-4.78, -6.918, -8.742], [-7.852, -5.079, -8.68], [-7.911, -6.98, -8.648], [-4.683, -5.032, -8.628], [-1.562, -1.941, -8.587], [-1.544, -0.061, -8.554], [-4.719, 0.008, -8.532], [-4.719, -1.863, -8.538], [-6.278, -4.522, -7.735], [-6.263, -9.597, -7.704], [-3.208, -7.625, -7.771], [-3.114, -4.526, -7.708], [-6.313, -7.631, -7.756], [-3.158, -9.586, -7.683], [-3.14, -2.578, -7.72], [-6.291, -2.574, -7.669], [-3.14, -5.097, -5.9], [-3.16, -6.989, -5.927], [-6.29, -5.097, -5.909], [-6.292, -6.988, -5.922], [-3.148, -10.176, -5.88], [-6.292, -1.878, -5.88], [-6.285, -10.186, -5.89], [-3.143, -1.887, -5.901], [-4.718, -7.645, -4.994], [-4.718, -9.611, -4.994], [-7.864, -7.645, -4.994], [-7.864, -9.611, -4.994], [-1.573, -2.548, -4.994], [-1.573, -4.514, -4.994], [-4.718, -2.548, -4.994], [-4.718, -4.514, -4.994], [-1.573, -5.086, -3.178], [-7.864, -6.978, -3.178], [-4.718, -5.086, -3.178], [-4.718, -6.978, -3.178], [-7.864, -10.184, -3.178], [-4.718, -1.881, -3.178], [-4.718, -10.184, -3.178], [-1.573, -1.881, -3.178], [-3.145, -7.645, -2.27], [-3.145, -9.611, -2.27], [-6.291, -7.645, -2.27], [-6.291, -9.611, -2.27], [-6.291, -2.548, -2.27], [-6.291, -4.514, -2.27], [-3.145, -2.548, -2.27], [-3.145, -4.514, -2.27], [-6.291, -5.086, -0.454], [-6.291, -6.978, -0.454], [-3.145, -5.086, -0.454], [-3.145, -6.978, -0.454], [-6.291, -10.184, -0.454], [-3.145, -1.881, -0.454], [-3.145, -10.184, -0.454], [-6.291, -1.881, -0.454], [-7.864, -7.645, 0.454], [-7.864, -9.611, 0.454], [-4.718, -7.645, 0.454], [-4.718, -9.611, 0.454], [-4.718, -2.548, 0.454], [-4.718, -4.514, 0.454], [-1.573, -2.548, 0.454], [-1.573, -4.514, 0.454], [-4.718, -5.086, 2.27], [-4.718, -6.978, 2.27], [-1.573, -5.086, 2.27], [-7.864, -6.978, 2.27], [-4.718, -10.184, 2.27], [-1.573, -1.881, 2.27], [-7.864, -10.184, 2.27], [-4.718, -1.881, 2.27], [-6.291, -7.645, 3.178], [-6.291, -9.611, 3.178], [-3.145, -7.645, 3.178], [-3.145, -9.611, 3.178], [-3.145, -2.548, 3.178], [-3.145, -4.514, 3.178], [-6.291, -2.548, 3.178], [-6.291, -4.514, 3.178], [-3.145, -5.086, 4.994], [-3.145, -6.978, 4.994], [-6.291, -5.086, 4.994], [-6.291, -6.978, 4.994], [-3.145, -10.184, 4.994], [-6.291, -1.881, 4.994], [-6.291, -10.184, 4.994], [-3.145, -1.881, 4.994], [-4.722, -7.637, 5.921], [-4.719, -9.597, 5.895], [-7.859, -7.645, 5.912], [-7.861, -9.606, 5.9], [-1.573, -2.55, 5.883], [-1.57, -4.511, 5.894], [-4.716, -2.546, 5.898], [-4.722, -4.511, 5.902], [-7.858, -5.092, 7.704], [-1.571, 0.027, 7.707], [-4.727, -5.087, 7.719], [-4.711, 0.019, 7.717], [-1.566, -1.869, 7.677], [-4.709, -1.88, 7.713], [-7.85, -6.982, 7.74], [-4.728, -6.981, 7.762], [-3.14, -4.502, 8.579], [-6.301, -2.562, 8.58], [-3.142, -9.595, 8.603], [-3.118, -2.543, 8.592], [-6.285, -9.588, 8.629], [-6.302, -4.526, 8.634], [-3.132, -7.644, 8.646], [-6.302, -7.63, 8.712], [-3.13, -5.074, 10.374], [-0.001, 0.021, 10.405], [-6.315, -1.868, 10.359], [-3.12, 0.039, 10.441], [-3.075, -1.854, 10.394], [-6.323, -5.083, 10.482], [-3.088, -6.956, 10.466], [-6.338, -6.972, 10.608], [-4.7, -4.46, 11.218], [-4.693, -9.505, 11.279], [-4.707, -2.496, 11.231], [-1.616, -4.462, 11.3], [-7.87, -9.665, 11.319], [-1.543, -2.502, 11.372], [-4.661, -7.53, 11.386], [-7.948, -7.711, 11.631], [-4.68, -0.772, 12.884], [-1.932, -4.944, 13.218], [-4.392, -4.381, 13.171], [-4.497, -9.329, 13.242], [-0.789, -1.642, 13.683], [-6.841, -8.067, 14.043], [-3.057, -7.424, 14.459], [-6.328, -3.948, 14.774], [-3.068, -0.428, 14.793], [-5.299, -6.275, 14.847], [-2.407, -3.037, 15.283], [-8.616, -9.814, 15.235], [-4.749, -2.262, 15.784], [-7.867, -5.713, 15.907], [-4.725, -8.952, 16.002], [-3.941, -4.81, 16.72], [-0.8, -1.372, 16.609], [-7.124, -8.192, 16.704], [-3.182, -7.279, 17.272], [-6.314, -3.89, 17.329], [-3.177, -0.523, 17.349], [-5.612, -6.48, 17.926], [-2.44, -3.087, 17.993], [-8.724, -9.887, 18.001], [-7.945, -5.59, 18.721], [-4.798, -2.201, 18.714], [-4.786, -9.028, 18.72], [-7.15, -8.116, 19.385], [-4.028, -4.734, 19.36], [-0.868, -1.326, 19.394], [-3.282, -7.311, 20.037], [-6.43, -3.922, 20.07], [-3.274, -0.503, 20.084], [-5.646, -6.411, 20.723], [-2.51, -3.03, 20.742], [-8.787, -9.841, 20.763], [-4.867, -8.954, 21.499], [-8.006, -5.567, 21.426], [-4.893, -2.167, 21.453]]}}], "run_times": ["structure search with the learned potential PET-MAD, 4 runs (190 to 218 atoms): 586 to 1,296 s each on 16 vCPUs (AMD EPYC, Intel Xeon).", "r²SCAN relaxation in our DFT code, 4 runs (190 to 218 atoms): 349 to 633 s each on 16 vCPUs (AMD EPYC).", "r²SCAN single point in our DFT code (218 atoms): 830 s on 60 vCPUs (Intel Xeon).", "r²SCAN single point in our DFT code, 3 runs (190 to 206 atoms): 254 to 285 s each on 16 vCPUs (AMD EPYC, Intel Xeon)."]}